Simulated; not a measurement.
{"material": "amorphous SiO₂/largely crystalline HfO₂ with an oxide layer of 50% Nb and 50% Tb", "family": "dipole layers between amorphous silica and largely crystalline hafnia", "design": {"dopant": "Nb", "codopant": "Tb", "share": 50}, "added_cations_1e14_per_cm2": {"Nb": 3.63, "Tb": 3.63}, "method": "Learned potentials made this structure. NEP89 quenched the two films, and PET-MAD relaxed them, and then, with every mass set to 25 u, melted the middle of the stack at 5000 K, held it at 3200 K for 4.5 ps, cooled it to 1400 K in 9 ps and then to 100 K, and relaxed it. r²SCAN in our DFT code at 500 eV (PAW, Γ point, dipole correction) then relaxed it for up to 12 steps, towards 0.12 eV/Å. Atoms tagged 0 stayed where the potentials put them, and those tagged 2 moved as one body. The undoped stacks' and crystalline oxides' values were calculated beforehand in our DFT code, with the same PAW files. A threshold shift is the vacuum step of a blank, which is the same stack with a layer of HfO₂, less this stack's. The learned potential is poor for open 4f shells, so it melted Y in place of Tb, and only the DFT relaxation tells the two apart. There Tb is trivalent, with its 4f electrons held in the core, so their levels are left out of the gap.", "check_against_measurements": "This method missed its check: for six elements, differences between mean shifts were 0.32 V off, where 0.25 was allowed and predicting no change gives 0.44. That supports a large change's direction, and not its size. The other quantities are unchecked. No measured shift was compared for Nb. No measured shift was compared for Tb.", "limits": "There is no silicon channel, gate metal or fixed charge, and the layer was put at the interface by hand. The potentials have no explicit long-range electrostatics. PET-MAD's energies favour large dipoles more than r²SCAN's do, so it probably exaggerates differences between layers. The slab's free faces can set its gap. The melt's height is fixed by an assumed volume for each oxide, which the added thickness mostly repeats.", "note": "This is one small glass. Its step scatters from glass to glass by 0.6 to 1.2 V, depending on the layer, so only the mean of many is a prediction. A state's shares are as our DFT code divides it among the atoms, and another division would give other shares.", "caution": "Some of these results are doubtful; see the notes after them.", "zero_of_the_shifts": "The blank only adds HfO₂ to HfO₂, which should shift nothing, yet its vacuum step lies 0.26 ± 0.05 V from that of the stack with no layer, for an unknown cause. So the zero of these shifts is unsure by about that much, and those from the blank were mostly more negative than the measured ones. This layer's mean shift is negative from the blank and positive from the stack with no layer, so the calculation doesn't show which way it moves a threshold.", "threshold_shift_of_all_cells_V": {"mean": -0.138, "standard_error": 0.072, "cells": 128, "mean_from_the_stack_with_no_layer": 0.127}, "r2SCAN": {"vacuum_step_hafnia_less_silica_eV": -1.314, "slab_gap_eV": 3.204, "highest_filled_state_shares": {"O": 0.96, "Si": 0.0, "Hf": 0.04, "Nb": 0.0, "Tb": 0.0}, "lowest_empty_state_shares": {"O": 0.33, "Si": 0.0, "Hf": 0.08, "Nb": 0.57, "Tb": 0.01}, "threshold_shift_V": 0.287, "largest_force_left_eV_per_angstrom": 0.09, "dopants": {"Nb": {"effective_coordination_number": 4.57, "oxygen_bond_angstrom": 1.915, "share_of_its_oxygens_on_Si": 0.11, "share_of_its_oxygens_on_Hf": 0.74}, "Tb": {"effective_coordination_number": 5.1, "oxygen_bond_angstrom": 2.286, "share_of_its_oxygens_on_Si": 0.47, "share_of_its_oxygens_on_Hf": 0.53}}, "Si_O_Si_bridges": 42, "oxygens_on_one_Si": 12, "O_O_bonds": 0}, "structure_from_the_learned_potentials": {"cell_angstrom": [10.5, 10.5, 29.0], "elements": "O Si O Si O O O O O O Si O Si O O O O Si O Si O O O Si O O Si O O O O Si Si Si O O Si O Si O O O O O O O Si Si Si O Si O Si Si O Si O O O O Si O Si Si O O O O O O Si O O Hf O O O O O O O Hf O O Hf O O Hf Hf Hf Hf O O O O O Hf O O O O O Hf O Hf Hf Hf O Hf O Hf Hf O O O Hf O Hf Hf O O O O Hf O O O O O O Hf O O Hf O O Hf O O Hf Hf O O O O O O Nb O O Nb Tb O Tb O O O Nb O O O O O O O Tb Nb Tb", "tags": "100011000101101101011011100110011111000111001110001001111000010000000100112112122211122211122211212112212121122112112112212212222112221121122211111111111111111111111111", "positions_angstrom": [[1.793, 3.214, 9.952], [8.499, 0.38, 6.233], [6.005, 5.307, 7.826], [9.253, 5.872, 6.768], [7.885, 0.151, 13.941], [6.636, 3.445, 9.919], [2.183, 1.842, 8.014], [8.112, 10.235, 7.676], [0.698, 2.908, 6.094], [6.36, 8.952, 9.095], [9.8, 2.844, 6.941], [9.106, 4.976, 10.104], [1.04, 1.981, 9.133], [5.594, 0.103, 7.207], [9.396, 5.203, 15.628], [9.676, 0.09, 12.165], [1.512, 9.627, 7.683], [6.602, 8.311, 10.551], [10.091, 1.973, 8.277], [9.101, 6.577, 9.675], [4.239, 4.287, 9.391], [7.318, 10.379, 5.221], [6.577, 0.94, 9.576], [3.376, 3.37, 10.421], [7.236, 9.424, 11.568], [7.854, 5.862, 5.936], [1.434, 7.113, 5.919], [1.262, 1.766, 12.829], [2.971, 8.54, 9.597], [1.994, 0.681, 5.654], [9.397, 4.352, 7.307], [0.999, 6.615, 11.597], [0.135, 1.31, 11.724], [9.557, 3.701, 16.183], [0.333, 5.136, 12.024], [5.144, 7.694, 10.994], [5.011, 2.874, 6.018], [5.503, 6.865, 5.718], [4.252, 7.87, 5.726], [7.758, 7.164, 10.368], [2.555, 6.612, 11.158], [0.807, 0.89, 10.306], [9.069, 6.907, 8.032], [4.816, 9.271, 5.01], [10.467, 7.151, 10.414], [3.094, 3.843, 11.982], [6.049, 2.048, 10.62], [2.5, 8.381, 8.074], [2.096, 2.129, 6.41], [8.59, 2.023, 6.211], [3.516, 7.979, 11.036], [5.71, 4.23, 5.437], [5.738, 3.947, 8.702], [9.489, 4.276, 11.528], [6.638, 1.96, 12.081], [8.382, 9.692, 12.712], [8.499, 4.493, 12.798], [1.685, 7.072, 7.539], [0.053, 6.23, 5.8], [9.991, 10.393, 5.927], [1.025, 9.971, 6.153], [4.39, 2.076, 10.591], [6.66, 10.376, 8.389], [6.28, 5.552, 6.225], [3.852, 8.416, 7.193], [5.303, 1.534, 5.136], [3.381, 3.003, 5.984], [5.571, 2.79, 7.563], [1.128, 8.597, 5.324], [9.724, 2.665, 11.465], [5.718, 0.02, 5.584], [2.946, 6.941, 5.233], [4.42, 2.48, 17.388], [7.883, 6.41, 17.034], [6.358, 9.196, 22.17], [6.975, 6.015, 15.218], [9.647, 2.748, 19.461], [6.355, 3.949, 22.171], [0.278, 7.932, 18.637], [8.108, 3.623, 23.982], [8.107, 8.874, 23.983], [4.605, 5.063, 22.465], [4.297, 2.63, 14.057], [1.114, 10.498, 20.365], [9.977, 0.778, 19.573], [9.856, 9.197, 22.167], [1.114, 1.181, 23.93], [8.106, 10.312, 22.457], [1.188, 3.773, 18.875], [2.785, 0.972, 19.722], [7.999, 3.821, 18.93], [9.859, 1.222, 21.976], [4.608, 1.181, 23.929], [2.854, 3.95, 22.172], [1.19, 1.642, 18.408], [8.201, 3.361, 16.993], [4.608, 10.311, 22.458], [4.592, 0.2, 20.314], [1.105, 3.621, 23.99], [4.977, 7.973, 19.433], [5.769, 8.459, 14.357], [6.357, 6.473, 21.98], [2.856, 7.727, 23.561], [7.986, 7.407, 19.033], [2.856, 2.474, 23.557], [4.444, 4.276, 18.38], [9.857, 2.476, 23.558], [6.534, 5.288, 18.223], [0.72, 1.32, 16.401], [1.102, 8.874, 23.984], [1.106, 5.061, 22.464], [9.743, 6.557, 19.804], [6.389, 2.701, 19.27], [2.859, 1.227, 21.97], [8.18, 0.076, 20.218], [4.519, 9.03, 17.849], [4.602, 3.621, 23.985], [6.255, 6.61, 19.9], [2.629, 5.83, 16.061], [9.86, 3.946, 22.171], [8.1, 1.184, 23.927], [0.739, 5.16, 20.237], [1.113, 6.433, 23.934], [1.105, 10.313, 22.456], [3.657, 7.738, 16.517], [2.861, 6.477, 21.977], [2.855, 9.201, 22.175], [9.856, 6.473, 21.98], [8.108, 6.433, 23.935], [8.097, 5.236, 20.416], [6.371, 0.792, 19.702], [6.355, 1.223, 21.971], [4.608, 8.87, 23.983], [6.358, 7.725, 23.562], [1.965, 4.447, 14.663], [9.739, 2.355, 15.203], [9.857, 7.729, 23.559], [6.249, 7.845, 16.873], [6.352, 1.659, 15.428], [6.355, 2.476, 23.555], [8.108, 5.063, 22.462], [4.607, 6.43, 23.939], [6.169, 10.359, 17.959], [4.825, 5.156, 20.172], [1.085, 7.259, 15.926], [8.742, 8.272, 13.329], [9.931, 10.483, 17.631], [2.533, 3.05, 13.606], [4.509, 10.283, 15.86], [8.927, 8.089, 16.291], [5.321, 6.985, 15.296], [6.832, 9.872, 15.712], [2.996, 10.187, 18.238], [7.694, 2.365, 13.8], [4.515, 5.224, 16.511], [1.029, 9.894, 15.683], [2.394, 1.793, 15.423], [4.49, 1.638, 15.763], [2.5, 5.026, 17.958], [0.84, 7.365, 13.034], [3.167, 8.919, 12.285], [2.977, 3.021, 19.51], [9.386, 5.383, 18.206], [3.633, 6.602, 14.358], [0.478, 3.488, 16.953], [2.389, 8.519, 14.198], [0.104, 8.615, 16.91], [9.382, 6.366, 13.807]]}, "structure_after_r2SCAN": {"cell_angstrom": [10.5, 10.5, 29.0], "elements": "O Si O Si O O O O O O Si O Si O O O O Si O Si O O O Si O O Si O O O O Si Si Si O O Si O Si O O O O O O O Si Si Si O Si O Si Si O Si O O O O Si O Si Si O O O O O O Si O O Hf O O O O O O O Hf O O Hf O O Hf Hf Hf Hf O O O O O Hf O O O O O Hf O Hf Hf Hf O Hf O Hf Hf O O O Hf O Hf Hf O O O O Hf O O O O O O Hf O O Hf O O Hf O O Hf Hf O O O O O O Nb O O Nb Tb O Tb O O O Nb O O O O O O O Tb Nb Tb", "tags": "100011000101101101011011100110011111000111001110001001111000010000000100112112122211122211122211212112212121122112112112212212222112221121122211111111111111111111111111", "positions_angstrom": [[1.758, 3.183, 9.94], [8.499, 0.38, 6.233], [6.005, 5.307, 7.826], [9.253, 5.872, 6.768], [7.776, 0.129, 13.858], [6.598, 3.433, 9.939], [2.183, 1.842, 8.014], [8.112, 10.235, 7.676], [0.698, 2.908, 6.094], [6.333, 8.935, 9.055], [9.8, 2.844, 6.941], [9.033, 4.939, 10.015], [1.028, 1.946, 9.116], [5.594, 0.103, 7.207], [9.314, 5.108, 15.405], [9.562, 0.009, 12.024], [1.512, 9.627, 7.683], [6.535, 8.263, 10.499], [10.091, 1.973, 8.277], [9.057, 6.547, 9.653], [4.221, 4.284, 9.372], [7.318, 10.379, 5.221], [6.605, 0.935, 9.571], [3.35, 3.334, 10.364], [7.114, 9.391, 11.524], [7.854, 5.862, 5.936], [1.434, 7.113, 5.919], [1.146, 1.654, 12.696], [2.934, 8.517, 9.6], [1.994, 0.681, 5.654], [9.397, 4.352, 7.307], [0.96, 6.518, 11.545], [0.024, 1.219, 11.582], [9.424, 3.588, 15.903], [0.256, 5.04, 11.922], [5.094, 7.612, 10.926], [5.011, 2.874, 6.018], [5.503, 6.865, 5.718], [4.252, 7.87, 5.726], [7.718, 7.136, 10.355], [2.513, 6.528, 11.1], [0.796, 0.792, 10.222], [9.069, 6.907, 8.032], [4.816, 9.271, 5.01], [10.417, 7.101, 10.401], [3.081, 3.756, 11.943], [5.997, 2.018, 10.589], [2.5, 8.381, 8.074], [2.096, 2.129, 6.41], [8.59, 2.023, 6.211], [3.472, 7.901, 11.009], [5.71, 4.23, 5.437], [5.738, 3.947, 8.702], [9.407, 4.176, 11.408], [6.507, 1.906, 12.07], [8.276, 9.671, 12.635], [8.41, 4.375, 12.664], [1.685, 7.072, 7.539], [0.053, 6.23, 5.8], [9.991, 10.393, 5.927], [1.025, 9.971, 6.153], [4.343, 2.023, 10.487], [6.66, 10.376, 8.389], [6.28, 5.552, 6.225], [3.852, 8.416, 7.193], [5.303, 1.534, 5.136], [3.381, 3.003, 5.984], [5.571, 2.79, 7.563], [1.128, 8.597, 5.324], [9.676, 2.586, 11.244], [5.718, 0.02, 5.584], [2.946, 6.941, 5.233], [4.103, 2.086, 17.268], [7.664, 6.149, 16.77], [6.07, 8.915, 21.883], [6.771, 5.677, 14.979], [9.388, 2.485, 19.147], [6.067, 3.668, 21.885], [-0.045, 7.788, 18.471], [7.82, 3.342, 23.696], [7.819, 8.594, 23.696], [4.317, 4.783, 22.178], [4.16, 2.42, 14.0], [0.827, 10.244, 20.081], [9.692, 0.521, 19.294], [9.568, 8.916, 21.88], [0.826, 0.9, 23.643], [7.818, 10.031, 22.17], [0.989, 3.514, 18.659], [2.513, 0.673, 19.428], [7.778, 3.577, 18.604], [9.571, 0.942, 21.689], [4.32, 0.9, 23.642], [2.566, 3.669, 21.885], [0.958, 1.378, 18.13], [7.977, 3.279, 16.592], [4.32, 10.03, 22.171], [4.328, -0.086, 20.018], [0.816, 3.34, 23.703], [4.705, 7.66, 19.176], [5.577, 8.142, 14.115], [6.069, 6.192, 21.694], [2.568, 7.446, 23.275], [7.72, 7.145, 18.808], [2.568, 2.193, 23.27], [4.232, 3.955, 18.136], [9.569, 2.196, 23.271], [6.291, 5.022, 17.955], [0.455, 1.117, 16.142], [0.814, 8.593, 23.697], [0.818, 4.781, 22.178], [9.479, 6.322, 19.556], [6.177, 2.439, 18.943], [2.571, 0.946, 21.683], [7.895, -0.178, 19.934], [4.29, 8.745, 17.618], [4.314, 3.34, 23.699], [6.001, 6.31, 19.628], [2.425, 5.599, 15.884], [9.572, 3.665, 21.884], [7.811, 0.903, 23.64], [0.475, 4.906, 19.973], [0.825, 6.153, 23.647], [0.817, 10.032, 22.17], [3.474, 7.446, 16.27], [2.573, 6.196, 21.691], [2.567, 8.921, 21.888], [9.568, 6.192, 21.693], [7.82, 6.152, 23.649], [7.831, 4.939, 20.126], [6.098, 0.543, 19.422], [6.067, 0.943, 21.684], [4.32, 8.59, 23.696], [6.069, 7.444, 23.275], [1.734, 4.228, 14.524], [9.59, 2.254, 14.913], [9.569, 7.448, 23.272], [6.026, 7.535, 16.625], [6.091, 1.326, 15.391], [6.066, 2.195, 23.268], [7.82, 4.782, 22.176], [4.319, 6.15, 23.653], [5.904, 10.069, 17.689], [4.566, 4.856, 19.909], [0.903, 7.073, 15.848], [8.598, 8.265, 13.312], [9.602, 10.31, 17.339], [2.413, 2.884, 13.474], [4.194, 9.925, 15.545], [8.684, 7.862, 16.085], [5.125, 6.664, 15.043], [6.668, 9.557, 15.477], [2.708, 9.834, 17.972], [7.406, 2.337, 13.884], [4.292, 4.896, 16.278], [0.786, 9.684, 15.501], [2.172, 1.543, 15.223], [4.225, 1.294, 15.611], [2.295, 4.751, 17.747], [0.775, 7.259, 12.979], [3.129, 8.831, 12.261], [2.726, 2.732, 19.315], [9.141, 5.159, 17.954], [3.433, 6.318, 14.153], [0.264, 3.286, 16.751], [2.379, 8.427, 14.198], [-0.144, 8.413, 16.714], [9.286, 6.293, 13.599]]}, "notes_on_the_results": {"known_limit": "Where our DFT code holds a lanthanide's 4f shell in the core, it uses pslibrary's PAW files with an added f projector. That projector was set by agreement with VASP, so a repeat in VASP isn't wholly independent. "}, "run_times": ["melt and quench of 2 cells with the learned potential PET-MAD, 64 runs (168 atoms): 2,110 to 5,756 s each on 4 vCPUs (AMD EPYC, Intel Xeon).", "r²SCAN relaxation in our DFT code, 128 runs (168 atoms): 141 to 1,227 s each on 16 vCPUs (AMD EPYC, Intel Xeon).", "HSE06 single point in our DFT code, 4 runs (168 atoms): 643 to 1,823 s each on 16 vCPUs (AMD EPYC, Intel Xeon)."]}